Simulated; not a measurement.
{"what": "Modifying a surface, as before an etch: O replaced by 2 F, on a rearranged form of fluorinated β-Ga₂O₃(010), with terminal F and bridging F", "coverage": "1 exchange in the cell, which is 0.7 per nm², or 1/2 for each (1×1) cell of the unreconstructed face", "series": "The coverage changes, through 1, 2, 3, 4 and 6 in the cell.", "method": "Plane-wave PAW DFT in our DFT code, with a smooth cutoff centred on 570 eV, a Γ-centred 2×2 mesh, a dipole correction, and Gaussian smearing of 0.02 eV, extrapolated to zero. Slabs and gases were relaxed in r²SCAN+rVV10. RPBE, rev-vdW-DF2 and HSE06 are single points on the r²SCAN+rVV10 structures and lattice, and of those only rev-vdW-DF2 has dispersion. The cell keeps the untreated lattice, so a modified layer can be strained. Energies have no zero-point, thermal or spin–orbit terms, and none is a barrier. Each slab's energy had a search for lower electronic states, spin-polarised ones included (a lighter one in HSE06). Each gas is the lowest of a few shapes, in each functional's own lowest spin, which needn't be the measured ground state.", "starting_surface": "Ga₄₈F₃₂O₅₆, over 137.4 Å². The slab was cut from the bulk crystal, with 6 planes, of which the lowest 2 are held. Some of the top layer's O were each exchanged for two F, at places that were sought with the learned potential PET-MAD and ranked in r²SCAN+rVV10. Its back has the same ending, which is held too. All that, and any count in its name, describes the surface as it was first made. A further search with nothing added, on learned potentials and then in DFT, found a rearranged form, which is the start here. Its energy against the first, in eV a cell, is -1.60 in r²SCAN+rVV10, -0.19 in RPBE and -0.83 in rev-vdW-DF2. Back bonds broken: 15 Ga–O and 8 Ga–F. New ones: 12 Ga–F and 17 Ga–O. Some F has gone into the slab, down to 2.0 Å under the first form's top cation. Atoms other than H, N, O, S and halogens that lie over 1.2 Å from the first places that they best match: 12 Ga (up to 2.2 Å). A real surface needn't have this form.", "search": "Basin hopping with short anneals, on the learned potentials PET-MAD-XS and PET-MAD-S (1.6), which have no spin, tried 5,157 structures, with the added atoms on the surface, in its bonds and beneath it. The lowest from a search that began on the surface as it was first made was a start and a candidate too. The lowest structures at a neighbouring coverage (after a further search) were also tried here, first on a learned potential. The structure shown was missed by this coverage's own search, and found by a further search from a neighbouring coverage's lowest. The surface's own atoms could move, but none was added or lost beyond the exchange, which fixes only the net composition. A structure didn't count if a molecule had come off, if two like added atoms had bonded, if one lay among the held atoms, or if it stood over 6 Å above the starting top. DFT calculated 17 of them and relaxed 8, with PET-MAD-S choosing the optimiser's steps. The lowest in this cell needn't be the real surface's form, nor one that it can reach.", "known_errors": "This surface's values haven't been checked against measurements. On elemental metals, r²SCAN+rVV10 overbound 14 measured adatoms by a mean 12% of their bonds (0.41 eV), and RPBE erred by 5%. Against nine measured enthalpies of reactions among main-group gases, the bare electronic energies were off by a mean 2% (0.16 eV) in r²SCAN+rVV10, 8% in RPBE, 5% in rev-vdW-DF2 and 2% in HSE06. Against four of tungsten's fluorides, which also lack spin–orbit coupling, r²SCAN+rVV10 overbound by a mean 7% (0.9 eV). Removal energies haven't been checked against measurements, and aren't etch rates. They can jump by several eV between coverages, with how well the hole heals. Of about 1,600 whose remaining atoms another calculation also reached, a fifth were over 10% lower with the rest in its lowest known form. RPBE's removal energies can be far below the others'. In one test each on Si, TiN and HfO₂, relaxing the slabs in RPBE at its own volume raised them by 1, 5 and 19% (up to 0.65 eV), which closed under a fifth of that difference. A second search, twice as hard and from another seed, ended over 0.05 eV a cell above or below the first in 3 of 78 plain overlayers, and in 33 of 76 rebuilt layers. Those 33 differed by a median 3% of the mean reaction energy (0.04 eV), and four by over 10%. On the same structures and one k-point, VASP differed from our DFT code by a mean 0.7% in both 173 reaction energies (0.01 eV) and 100 removal energies (0.03 eV). Lower structures can still have been missed. A rebuilt layer's shift of levels depends on the structure that its search ended in, which all the methods share. In 76 such layers a second search moved it by a mean 22% (0.24 eV) in r²SCAN+rVV10, and by up to 2 eV, with a change of sign. It moved 78 plain overlayers' shifts by a mean 4%, and seven of those by 0.05 to 0.5 eV.", "lowest_structure_in_r²SCAN+rVV10": "Back bonds broken in the cell, besides those of the atoms that were exchanged: 16 (8 of them to the starting surface's bridging OH, NHₓ or F). Added atoms that lie beneath a neighbour: 0. Atoms other than H, N, O, S and halogens that lie over 1.2 Å from the starting places that they best match: 2 Ga (up to 3.9 Å; 2 lifted by over 1.5 Å, and at most 1.6). New bonds among the surface's own atoms: 5 Ga–F and 9 Ga–O.", "reaction_energies_eV (negative is downhill)": [{"reaction": "O(surface) + 2 HF(g) → 2 F(surface) + H₂O(g)", "mean_from_the_starting_surface": {"r²SCAN+rVV10": -1.04, "RPBE": -1.44, "rev-vdW-DF2": -0.93, "HSE06": -1.3}, "methods_on_its_sign": "they agree"}, {"reaction": "O(surface) + F₂(g) → 2 F(surface) + 1/2 O₂(g)", "mean_from_the_starting_surface": {"r²SCAN+rVV10": -4.18, "RPBE": -4.47, "rev-vdW-DF2": -3.93, "HSE06": -4.5}, "methods_on_its_sign": "they agree"}], "taking_off_an_atom": {"about": "The energy to take one atom of the surface into the gas, alone or with ligands from within 5 Å. PET-MAD-S ranked up to 12 unlike atoms that have enough within that reach, mostly with only their own and the nearest others, and DFT relaxed what the easiest of those left behind. That had no further search, so each value is an upper bound on its reaction's energy in this cell. A lone atom was taken from a modified site. Bonds and moves are net changes, since a like atom can drop into the hole. Only these products were tried.", "from_this_surface": [{"leaves_as": "GaF₃(g)", "its_unpaired_electrons_in_r²SCAN+rVV10": 0, "energy_eV": {"r²SCAN+rVV10": 5.59, "RPBE": 2.94, "rev-vdW-DF2": 4.52, "HSE06": 4.43}, "methods_on_the_sign": "they agree", "bonds_cut": {"Ga–O": 3, "Ga–F": 3}, "net_bonds_gained_by_the_rest": {"Ga–O": -1}, "its_ligands": "It had 3 of its 3 ligands already.", "atoms_tried": 7, "largest_move_of_the_rest_Å": 0.57, "with_the_rest_in_its_lowest_known_form": {"about": "Another calculation reached a lower structure of the remaining atoms, by taking GaF₃ off the surface with O replaced by 2 F (1 in the cell), in another structure of that surface. Getting there from this one may take several hops, which weren't calculated.", "energy_eV": {"r²SCAN+rVV10": 4.84, "RPBE": 3.15, "rev-vdW-DF2": 3.98, "HSE06": 4.25}}}]}, "the_modified_layer": {"about": "All in r²SCAN+rVV10, as means over each group. For the surface's own atoms, two numbers are the values before and after the modification. Bonds are judged by distance. A back bond joins two of the starting surface's atoms, other than H and terminal groups, and counts as broken once it's 25% longer or another atom has gone into it. ICOHP (more negative for a stronger covalent bond, and not a bond energy) and the bond order ICOBI come from our DFT code's own, still provisional projection, and compare only between bonds of the same elements. Bader's charges are left out where their basins are in doubt. Löwdin's depend on the projection, and show only trends. The starting surface already has atoms like the added ones, so which count as added, here and in the structure, goes only by matching their places, and differs from the net change. That also counts any contact that has only slipped across our limit for a bond, with hardly a move.", "added_atoms": [{"atoms": "2 F, bonded to 2 Ga", "height_over_those_Å": 0.61, "Bader_charge_e": -0.74, "Löwdin_charge_e": -0.42, "F–Ga": {"length_Å": 1.909, "ICOHP_eV": -4.66, "ICOBI": 0.39}}], "net_change_in_the_count_of_F_atoms, by_their_bonds_to_atoms_other_than_H": {"F with 2": 4, "F with 3": -2}, "lowest_and_highest_added_atom_over_the_starting_top_Å": [-1.39, -1.39], "mean_distance_to_the_nearest_like_added_atom_Å": {"F": 5.79}, "the_surface's_atoms": [{"atoms": "4 Ga, bonded to 1 F of the added atoms", "rise_Å": -0.03, "Bader_charge_e": [2.07, 2.1], "change_of_Löwdin_charge_e": 0.05, "back_bonds_an_atom": {"before": 6.0, "kept": 5.0, "broken": 0.5, "lost_in_the_exchange": 0.5}, "kept_back_bonds": {"to": "F, O", "length_Å": [1.974, 1.959], "ICOHP_eV": [-4.27, -4.44], "ICOBI": [0.396, 0.415]}}], "broken_back_bonds_in_the_cell": 16}, "levels_eV": {"about": "The edges are the highest filled and lowest empty levels on the mesh, from the vacuum over the top face. The whole slab's are often states of its untreated back, so the upper half's take only levels with a third or more of their weight above about the starting slab's middle, and can jump by 1 eV or more as a level crosses that share. They are a thin slab's, which may be surface states, and aren't the bulk's ionisation energy or electron affinity.", "edges": {"r²SCAN+rVV10": {"before": {"whole_slab": [-9.01, -5.66], "upper_half": [-9.01, -5.66]}, "after": {"whole_slab": [-8.53, -5.63], "upper_half": [-8.53, -4.9]}}, "HSE06": {"before": {"whole_slab": [-9.92, -5.34], "upper_half": [-9.92, -5.34]}, "after": {"whole_slab": [-9.44, -5.32], "upper_half": [-9.44, -4.58]}}}, "rise_of_the_vacuum_level_over_the_held_atoms'_potential": {"r²SCAN+rVV10": -0.01, "RPBE": 0.0, "rev-vdW-DF2": -0.01, "HSE06": -0.01}}, "other_structures": {"others_that_r²SCAN+rVV10_relaxed_to_within_0.01_to_0.2_eV_a_cell": 0, "some_with_other_sites_or_bonds (which needn't be the next lowest)": [{"r²SCAN+rVV10_energy_above_this_one_eV_a_cell": 0.4, "added_atoms": "1 F bonded to 1 Ga; 1 F bonded to 2 Ga. Broken bonds of the surface's own: 2."}, {"r²SCAN+rVV10_energy_above_this_one_eV_a_cell": 0.83, "added_atoms": "1 F bonded to 2 Ga; 1 F bonded to 2 Ga, with at least one of those over 0.6 Å above it. Broken bonds of the surface's own: 2."}]}, "structure": {"about": "Relaxed in r²SCAN+rVV10, in Cartesian Å, and without its 72 deepest atoms.", "cell": [[11.595, 0.0, 0.0], [-2.913, 11.854, 0.0], [0.0, 0.0, 30.0]], "added": ["F 0.11 1.88 10.87", "F 5.92 1.89 10.87"], "others": ["F -1.21 5.20 13.36", "F 4.09 5.19 13.27", "O 1.44 6.82 13.13", "Ga -0.12 6.25 12.53", "Ga 3.00 6.29 12.50", "F 4.20 7.83 12.30", "F -1.24 7.82 12.29", "F -1.41 11.82 12.25", "F 4.38 11.82 12.24", "F 10.19 0.11 12.23", "F 4.39 0.12 12.22", "Ga -2.86 11.81 11.04", "Ga 2.93 11.83 11.03", "Ga 5.82 11.84 11.00", "Ga 0.03 11.85 11.00", "O 8.71 9.91 10.86", "O 2.91 9.93 10.83", "Ga 4.42 8.89 10.83", "O 5.91 9.93 10.82", "Ga -1.36 8.89 10.81", "F 2.79 1.89 10.81", "F 8.60 1.88 10.80", "O 0.12 9.95 10.79", "O -0.06 5.84 10.71", "O 2.88 6.01 10.68", "F 8.62 6.04 10.61", "F 5.81 5.87 10.61", "O 7.27 11.82 9.66", "O 1.47 11.84 9.65", "O 7.29 0.10 9.63", "O 1.48 0.10 9.63", "Ga 1.40 5.73 9.58", "Ga 7.34 9.78 9.55", "Ga 1.54 9.80 9.53", "Ga 7.18 2.18 9.50", "Ga 1.38 2.16 9.49", "Ga -1.45 5.97 9.47", "Ga 4.27 5.98 9.45", "Ga 7.21 5.77 9.37", "O 4.49 7.85 9.32", "O -1.37 7.85 9.31", "F 7.17 7.84 9.30", "F 1.36 7.88 9.29", "O 7.47 3.97 9.24", "O 1.66 3.95 9.23", "F 10.14 4.08 9.18", "F 4.38 4.10 9.15", "Ga 10.16 1.05 8.15", "Ga 4.37 1.06 8.14", "Ga 4.34 10.85 8.14", "Ga -1.46 10.84 8.13", "O 8.55 9.93 8.05", "O 5.96 1.93 8.04", "O 2.76 9.93 8.03", "O 0.15 1.92 8.03", "O 0.03 5.97 8.00", "O 5.92 9.82 8.00", "O 8.68 5.94 7.99", "O 0.12 9.82 7.99", "O 2.89 5.94 7.98", "O 5.82 5.99 7.97", "O 8.60 2.02 7.96", "O 2.80 2.03 7.96"]}, "run_times": ["r²SCAN+rVV10 relaxation of the starting surface in our DFT code, with other functionals' single points, 2 runs (136 atoms): 903 to 1,370 s each on 16 vCPUs (AMD EPYC, Intel Xeon).", "r²SCAN+rVV10 relaxations of a gas in our DFT code, with other functionals' single points, 5 runs (2 to 4 atoms): 88 to 1,851 s each on 8 vCPUs (AMD EPYC, Intel Xeon).", "relaxations with the treatment undone, on the learned potential PET-MAD-S (1.6): 102 s on 16 vCPUs (Intel Xeon 6975P-C).", "HSE06 single points in our DFT code, from r²SCAN+rVV10's states, 2 runs (136 to 137 atoms): 52 to 80 s each on one H100.", "basin hopping on the learned potentials PET-MAD-XS and PET-MAD-S (1.6), 4 runs (137 atoms): 1,138 to 1,736 s each on 16 vCPUs (AMD EPYC, Intel Xeon).", "r²SCAN+rVV10 relaxations of a coverage's candidates in our DFT code, with other functionals' single points, 2 runs (137 atoms): 1,396 to 3,895 s each on 16 vCPUs (AMD EPYC 9755, Intel Xeon 6975P-C).", "relaxations with a learned potential, and not DFT, 2 runs (137 atoms): 1 to 2 s each on one shared H100.", "r²SCAN+rVV10 relaxations of the surfaces that products leave behind, in our DFT code, with other functionals' single points (133 atoms): 1,648 s on 16 vCPUs (AMD EPYC 9755)."]}